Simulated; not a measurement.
{"formula": "Mo5Ge3", "space_group": "P6_3/mcm", "property": "relaxed structure and ground state", "method": {"name": "AM05", "program": "VASP 6.6.1", "in_general": "The crystal is relaxed with density functional theory in VASP, a plane-wave PAW code, using AM05, a GGA functional, with spin. DFT starts from a learned potential's guess (PET-MAD or PET-OMat) where that lies near the starting structure, and from the starting structure too where the guess goes far. A few collinear magnetic orders are tried wherever a moment survives, and the relaxation keeps the starting symmetry unless such an order lowers it. All this is at 0 K, for perfectly ordered crystals, without zero-point energy, spin–orbit coupling, a Hubbard U or long-range dispersion forces. VASP gives the energies, forces and stresses, and our own optimiser moves the atoms and the cell, with the stress corrected for the finite cutoff."}, "structure": {"cell": {"a": 7.366, "c": 5.075}, "sites": [["Mo", "4d", "1/3", "2/3", 0], ["Mo", "6g", 0.2327, 0, 0.25], ["Ge", "6g", 0.6054, 0, 0.25]], "relaxed_in": "AM05", "starting_structure": "a calculated one from the Materials Project", "before_relaxation": {"space_group": "P6_3/mcm", "cell": {"a": 7.478, "c": 5.129}, "sites": [["Mo", "4d", "1/3", "2/3", 0], ["Mo", "6g", 0.2328, 0, 0.25], ["Ge", "6g", 0.6074, 0, 0.25]]}}, "values": {"volume_Å3_per_atom": 14.9, "density_g_per_cm3": 9.72, "formation_energy_eV_per_atom": -0.081, "band_gap_eV": 0.0, "magnetic_order": "none"}, "notes_on_the_results": {"notes": ["Relaxed Mo₅Ge₃: space group P6_3/mcm, 16 atoms in the primitive cell, 14.90 Å³ per atom, 9.72 g/cm³", "Neighbours: Mo1 has 8 Mo (2 at 2.54 and 6 at 3.16 Å) and 6 Ge at 2.59 Å. Mo2 has 5 Ge (2 at 2.53, 1 at 2.75 and 2 at 2.80 Å) and 10 Mo (2 at 2.97, 4 at 3.06 and 4 at 3.16 Å). Ge has 9 Mo at 2.53 to 2.80 Å and 2 Ge at 2.97 Å.", "Formation energy: −0.081 eV per atom, from bcc Mo (space group Im-3m) and Ge (space group Fd-3m).", "Magnetism: no moments. No lower state came from starting with parallel or opposed spins.", "Band gap (AM05): none, so it is a metal. The density of states at the Fermi level, averaged over about 0.1 eV, is 0.84 per eV per atom."]}, "run_times": {"this_calculation": ["The learned potential PET-MAD, first guess at the structure, which DFT may not use (16 atoms): 16 s on 4 vCPUs (Intel Xeon).", "VASP, AM05 single point, 10 runs (16 atoms): from 53 s (36 k-points, spin-polarised, light settings) to 5.6 min (175 k-points, spin-polarised, light settings) on 32 vCPUs, summing to 24 min.", "The learned potential PET-OMat, finite-difference Hessian to precondition DFT's relaxation, 2 runs (16 atoms): 8 to 20 s each on 4 vCPUs.", "VASP, AM05 relaxation, 2 runs (16 atoms, 3 steps): 2.1 min (96 k-points) and 4.4 min (288 k-points) on 32 vCPUs (Intel Xeon).", "VASP, AM05 single point with band energies (16 atoms, 216 k-points, bands at 72 k-points): 4.6 min on 32 vCPUs (AMD EPYC).", "Together these used 19 vCPU-hours."]}}